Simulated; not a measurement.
{"material": "amorphous SiO₂/largely crystalline HfO₂ with an oxide layer of 75% Al and 25% P", "family": "dipole layers between amorphous silica and largely crystalline hafnia", "design": {"dopant": "Al", "codopant": "P", "share": 25}, "added_cations_1e14_per_cm2": {"Al": 5.44, "P": 1.81}, "method": "Learned potentials made this structure. NEP89 quenched the two films, and PET-MAD relaxed them, and then, with every mass set to 25 u, melted the middle of the stack at 5000 K, held it at 3200 K for 4.5 ps, cooled it to 1400 K in 9 ps and then to 100 K, and relaxed it. r²SCAN at 500 eV (PAW, Γ point, dipole correction) then relaxed it for up to 12 steps, towards 0.12 eV/Å. Atoms tagged 0 stayed where the potentials put them, and those tagged 2 moved as one body. The undoped stacks' and crystalline oxides' values were calculated beforehand in the DFT code, with the same PAW files. A threshold shift is the vacuum step of a blank, which is the same stack with a layer of HfO₂, less this stack's. In trials with P alone, no chain of bonds joined the silica to the hafnia in 3 of 16 cells. The shift of such a cell is that of two separate faces with the oxide between them, and not of a bonded gate stack.", "check_against_measurements": "This method missed its check: for six elements, differences between mean shifts were 0.32 V off, where 0.25 was allowed and predicting no change gives 0.44. That supports a large change's direction, and not its size. The other quantities are unchecked. Measured with Al alone, in other stacks: +40 mV for each 10¹⁴/cm² (Suarez-Segovia et al., IEEE Electron Device Letters), and +0.12 V for 0.56 nm of its oxide (Zheng et al., IEEE Transactions on Electron Devices, 2022). No measured shift was compared for P.", "limits": "There is no silicon channel, gate metal or fixed charge, and the layer was put at the interface by hand. The potentials have no explicit long-range electrostatics. PET-MAD's energies favour large dipoles more than r²SCAN's do, so it probably exaggerates differences between layers. The slab's free faces can set its gap. The melt's height is fixed by an assumed volume for each oxide, which the added thickness mostly repeats.", "note": "This is one small glass. Its step scatters from glass to glass by 0.6 to 1.2 V, depending on the layer, so only the mean of many is a prediction. A state's shares are as the DFT code divides it among the atoms, and another division would give other shares.", "zero_of_the_shifts": "The blank only adds HfO₂ to HfO₂, which should shift nothing, yet its vacuum step lies 0.26 ± 0.05 V from that of the stack with no layer, for an unknown cause. So the zero of these shifts is unsure by about that much, and those from the blank were mostly more negative than the measured ones.", "threshold_shift_of_all_cells_V": {"mean": 0.041, "standard_error": 0.094, "cells": 127, "mean_from_the_stack_with_no_layer": 0.302}, "r2SCAN": {"vacuum_step_hafnia_less_silica_eV": -0.954, "slab_gap_eV": 3.916, "highest_filled_state_shares": {"O": 0.95, "Si": 0.02, "Hf": 0.01, "Al": 0.01, "P": 0.0}, "lowest_empty_state_shares": {"O": 0.45, "Si": 0.0, "Hf": 0.55, "Al": 0.0, "P": 0.0}, "threshold_shift_V": 0.038, "largest_force_left_eV_per_angstrom": 0.101, "dopants": {"Al": {"effective_coordination_number": 4.2, "oxygen_bond_angstrom": 1.801, "share_of_its_oxygens_on_Si": 0.33, "share_of_its_oxygens_on_Hf": 0.48}, "P": {"effective_coordination_number": 3.98, "oxygen_bond_angstrom": 1.534, "share_of_its_oxygens_on_Si": 0.12, "share_of_its_oxygens_on_Hf": 0.25}}, "Si_O_Si_bridges": 41, "oxygens_on_one_Si": 14, "O_O_bonds": 0}, "structure_from_the_learned_potentials": {"cell_angstrom": [10.5, 10.5, 29.0], "elements": "O O O O O O O O O O Si O O Si O Si O Si Si Si O O Si O Si Si O O O O O O O O O Si Si Si Si O O O O Si Si Si Si O O O O O O Si O Si Si Si O Si Si O O O Si O O O O O O O O O Hf O O Hf O O O O Hf Hf O Hf Hf O O O O O O O Hf Hf Hf O O O Hf O O O O Hf O O O O O Hf Hf O O O O Hf O O O Hf Hf O O Hf Hf O O O Hf O Hf O O Hf Hf O Hf O Hf O O O Al O Al O P P O O O O O Al O O Al O O Al O O Al O", "tags": "1111110101100110011011001100011111101000000011001010110101000101010000002122121222221111211211111221122111122212122222112121221122222111112122111111111111111111111111", "positions_angstrom": [[1.059, 5.396, 12.82], [5.271, 8.233, 12.969], [0.173, 9.037, 12.973], [10.153, 10.363, 11.045], [9.883, 4.826, 10.98], [9.689, 3.648, 13.346], [4.453, 9.65, 6.832], [9.246, 0.744, 13.309], [8.537, 1.467, 6.384], [8.389, 7.0, 10.671], [4.05, 7.372, 12.272], [7.376, 3.233, 5.071], [0.946, 4.693, 7.073], [2.196, 5.768, 13.931], [5.665, 0.573, 10.829], [6.876, 3.673, 8.994], [5.668, 2.308, 6.596], [4.886, 1.472, 11.97], [2.129, 2.271, 10.487], [7.638, 4.477, 6.112], [7.488, 4.68, 10.062], [7.022, 2.105, 9.385], [7.037, 1.801, 5.856], [3.736, 7.984, 8.891], [1.706, 1.008, 15.401], [9.741, 10.055, 9.503], [4.227, 7.091, 6.485], [0.634, 2.072, 6.664], [2.06, 8.692, 6.966], [8.02, 9.101, 12.175], [3.562, 6.126, 13.139], [4.516, 6.579, 10.921], [8.275, 9.441, 9.648], [1.162, 2.997, 11.59], [3.795, 8.861, 14.942], [10.15, 5.696, 7.096], [4.996, 9.498, 13.989], [1.544, 3.213, 7.402], [5.978, 0.838, 9.243], [6.539, 0.26, 5.479], [0.088, 8.867, 8.798], [5.784, 6.479, 8.461], [7.687, 3.846, 7.61], [4.573, 2.698, 7.722], [7.652, 8.432, 10.731], [5.043, 7.338, 9.623], [0.469, 8.68, 7.216], [9.09, 5.178, 5.971], [6.117, 8.382, 10.247], [5.279, 3.87, 8.636], [3.681, 2.359, 11.256], [10.352, 9.984, 6.44], [1.979, 0.673, 10.548], [9.399, 9.903, 12.5], [9.738, 0.863, 8.571], [0.246, 4.19, 12.167], [5.798, 6.813, 6.854], [8.839, 5.588, 10.048], [4.536, 1.378, 8.678], [9.944, 0.983, 6.97], [3.575, 8.362, 7.302], [4.513, 0.318, 13.09], [6.461, 5.6, 6.025], [0.201, 1.722, 15.482], [6.073, 9.755, 6.695], [5.286, 3.119, 15.179], [9.519, 5.755, 8.59], [6.605, 8.215, 6.543], [3.15, 3.108, 7.061], [6.627, 10.364, 8.111], [1.504, 2.949, 8.99], [10.481, 7.232, 6.699], [4.407, 1.369, 22.112], [2.855, 10.445, 20.052], [0.905, 8.09, 23.501], [0.902, 9.344, 21.918], [4.513, 2.349, 18.324], [6.154, 5.506, 22.401], [7.201, 10.469, 17.845], [0.907, 6.619, 22.114], [6.153, 4.131, 23.871], [7.901, 9.346, 21.919], [9.654, 5.507, 22.401], [4.407, 2.838, 23.503], [4.1, 7.413, 19.333], [3.778, 4.131, 16.185], [7.982, 9.894, 19.723], [7.74, 5.71, 18.38], [7.904, 6.622, 22.111], [9.879, 3.464, 18.845], [2.504, 2.533, 19.854], [0.908, 4.093, 21.921], [7.0, 2.555, 19.093], [4.6, 10.383, 18.105], [2.562, 6.285, 18.513], [9.656, 6.753, 18.873], [1.722, 10.019, 12.192], [2.656, 1.691, 23.929], [2.654, 4.132, 23.88], [9.43, 3.871, 15.864], [5.942, 6.628, 18.672], [9.65, 1.692, 23.928], [2.656, 6.942, 23.929], [6.051, 5.106, 20.246], [7.125, 4.461, 14.031], [0.432, 3.26, 17.015], [4.461, 5.034, 18.165], [6.154, 9.382, 23.877], [7.905, 1.374, 22.103], [4.405, 6.621, 22.11], [9.992, 6.516, 16.901], [9.652, 0.256, 22.402], [4.179, 3.834, 19.833], [6.153, 6.94, 23.928], [9.654, 6.942, 23.927], [4.411, 9.345, 21.916], [4.402, 4.094, 21.92], [2.654, 0.256, 22.401], [1.014, 7.074, 19.247], [6.066, 0.278, 20.235], [0.904, 1.369, 22.118], [4.541, 9.278, 19.817], [4.406, 8.09, 23.501], [9.162, 8.578, 19.072], [2.655, 9.383, 23.87], [7.905, 2.84, 23.497], [2.896, 1.046, 18.297], [9.588, 0.694, 20.282], [7.905, 4.098, 21.915], [6.159, 1.689, 23.926], [7.904, 8.091, 23.502], [9.653, 4.134, 23.873], [6.157, 0.254, 22.401], [2.825, 5.204, 20.265], [1.931, 4.564, 17.441], [0.472, 2.23, 20.024], [7.903, 4.167, 19.711], [5.717, 7.91, 17.027], [0.905, 2.842, 23.506], [1.948, 0.62, 13.857], [2.656, 5.504, 22.406], [9.65, 9.383, 23.874], [6.493, 8.274, 19.673], [4.462, 5.862, 15.723], [9.328, 2.103, 14.361], [5.883, 2.556, 12.794], [8.816, 4.833, 14.529], [2.792, 7.705, 17.044], [6.453, 3.072, 14.19], [9.488, 7.489, 15.808], [0.018, 8.595, 15.664], [8.199, 8.189, 16.236], [1.966, 10.237, 16.382], [0.859, 1.547, 18.207], [2.402, 4.394, 14.778], [5.957, 1.19, 18.56], [6.198, 9.837, 14.998], [9.442, 5.449, 20.363], [6.832, 9.254, 16.519], [1.784, 7.052, 14.752], [7.56, 2.147, 14.695], [4.274, 7.539, 16.058], [9.169, 6.556, 14.6], [2.902, 8.491, 11.966], [1.819, 8.504, 15.757], [2.545, 2.163, 16.281]]}, "structure_after_r2SCAN": {"cell_angstrom": [10.5, 10.5, 29.0], "elements": "O O O O O O O O O O Si O O Si O Si O Si Si Si O O Si O Si Si O O O O O O O O O Si Si Si Si O O O O Si Si Si Si O O O O O O Si O Si Si Si O Si Si O O O Si O O O O O O O O O Hf O O Hf O O O O Hf Hf O Hf Hf O O O O O O O Hf Hf Hf O O O Hf O O O O Hf O O O O O Hf Hf O O O O Hf O O O Hf Hf O O Hf Hf O O O Hf O Hf O O Hf Hf O Hf O Hf O O O Al O Al O P P O O O O O Al O O Al O O Al O O Al O", "tags": "1111110101100110011011001100011111101000000011001010110101000101010000002122121222221111211211111221122111122212122222112121221122222111112122111111111111111111111111", "positions_angstrom": [[0.509, 5.244, 12.54], [4.796, 7.984, 12.867], [0.128, 9.226, 13.301], [10.15, 10.14, 11.123], [9.646, 4.374, 10.649], [9.145, 3.499, 13.082], [4.453, 9.65, 6.832], [8.794, 0.728, 13.108], [8.537, 1.467, 6.384], [8.533, 6.935, 10.689], [3.614, 7.146, 12.077], [7.376, 3.233, 5.071], [0.946, 4.693, 7.073], [1.628, 5.598, 13.661], [5.554, 0.488, 10.783], [6.876, 3.673, 8.994], [5.668, 2.308, 6.596], [4.534, 1.283, 11.791], [1.909, 2.17, 10.418], [7.638, 4.477, 6.112], [7.305, 4.815, 10.007], [7.017, 2.108, 9.433], [7.037, 1.801, 5.856], [3.736, 7.984, 8.891], [1.125, 0.952, 15.135], [9.725, 10.028, 9.523], [4.227, 7.091, 6.485], [0.634, 2.072, 6.664], [2.06, 8.692, 6.966], [8.033, 8.881, 12.249], [3.017, 5.902, 12.879], [4.318, 6.416, 10.8], [8.248, 9.414, 9.716], [0.875, 2.742, 11.556], [3.083, 8.749, 14.582], [10.15, 5.696, 7.096], [4.39, 9.288, 13.76], [1.544, 3.213, 7.402], [5.978, 0.838, 9.243], [6.539, 0.26, 5.479], [0.088, 8.867, 8.798], [5.784, 6.479, 8.461], [7.687, 3.846, 7.61], [4.573, 2.698, 7.722], [7.686, 8.313, 10.769], [5.005, 7.264, 9.636], [0.469, 8.68, 7.216], [9.09, 5.178, 5.971], [6.135, 8.183, 10.36], [5.279, 3.87, 8.636], [3.442, 2.276, 11.089], [10.352, 9.984, 6.44], [1.806, 0.56, 10.388], [9.299, 9.84, 12.586], [9.738, 0.863, 8.571], [-0.155, 3.903, 11.994], [5.798, 6.813, 6.854], [8.771, 5.519, 9.981], [4.536, 1.378, 8.678], [9.944, 0.983, 6.97], [3.575, 8.362, 7.302], [3.899, 0.008, 12.672], [6.461, 5.6, 6.025], [-0.379, 1.626, 15.241], [6.073, 9.755, 6.695], [4.692, 2.964, 15.125], [9.519, 5.755, 8.59], [6.605, 8.215, 6.543], [3.15, 3.108, 7.061], [6.627, 10.364, 8.111], [1.504, 2.949, 8.99], [10.481, 7.232, 6.699], [3.384, 1.118, 21.852], [1.869, 10.219, 19.814], [-0.118, 7.839, 23.242], [-0.121, 9.093, 21.659], [3.649, 2.132, 18.244], [5.13, 5.254, 22.142], [6.276, 10.218, 17.634], [-0.116, 6.367, 21.854], [5.13, 3.88, 23.612], [6.878, 9.095, 21.659], [8.631, 5.256, 22.142], [3.383, 2.587, 23.244], [3.114, 7.2, 19.019], [3.05, 3.956, 15.974], [6.998, 9.594, 19.493], [6.736, 5.455, 18.099], [6.881, 6.37, 21.852], [8.997, 3.238, 18.591], [1.509, 2.339, 19.598], [-0.116, 3.842, 21.662], [6.178, 2.263, 18.829], [3.662, 10.174, 17.88], [1.572, 6.149, 18.177], [8.674, 6.458, 18.578], [1.656, 10.002, 12.116], [1.633, 1.44, 23.67], [1.631, 3.881, 23.62], [8.724, 3.629, 15.528], [4.958, 6.417, 18.349], [8.627, 1.441, 23.669], [1.633, 6.691, 23.67], [5.05, 4.853, 19.982], [6.505, 4.224, 13.869], [-0.385, 3.06, 16.829], [3.502, 4.824, 17.92], [5.131, 9.131, 23.617], [6.882, 1.123, 21.843], [3.382, 6.37, 21.85], [8.975, 6.173, 16.601], [8.629, 0.005, 22.143], [3.15, 3.668, 19.607], [5.13, 6.688, 23.669], [8.631, 6.691, 23.668], [3.387, 9.094, 21.657], [3.378, 3.842, 21.661], [1.631, 0.005, 22.142], [0.011, 6.884, 18.929], [5.097, 0.028, 19.997], [-0.12, 1.118, 21.859], [3.558, 9.045, 19.565], [3.383, 7.839, 23.242], [8.087, 8.253, 18.738], [1.632, 9.132, 23.611], [6.881, 2.589, 23.238], [2.013, 0.865, 18.094], [8.591, 0.396, 20.021], [6.881, 3.847, 21.656], [5.136, 1.438, 23.666], [6.88, 7.839, 23.243], [8.63, 3.882, 23.613], [5.134, 0.002, 22.141], [1.796, 5.041, 19.972], [1.041, 4.416, 17.124], [-0.51, 1.92, 19.739], [6.887, 3.94, 19.465], [4.779, 7.782, 16.772], [-0.119, 2.591, 23.246], [1.658, 0.864, 13.638], [1.632, 5.253, 22.146], [8.626, 9.132, 23.614], [5.474, 8.01, 19.451], [3.64, 5.742, 15.552], [8.732, 2.041, 14.22], [5.347, 2.276, 12.796], [8.195, 4.652, 14.207], [1.819, 7.594, 16.707], [5.869, 2.85, 14.158], [8.562, 7.218, 15.542], [-0.904, 8.314, 15.502], [7.243, 7.881, 15.906], [1.165, 10.075, 15.975], [-0.047, 1.27, 17.936], [1.772, 4.205, 14.491], [5.053, 0.958, 18.359], [5.485, 9.784, 14.796], [8.429, 5.209, 20.098], [5.974, 9.044, 16.299], [1.154, 6.899, 14.419], [6.968, 1.918, 14.642], [3.325, 7.427, 15.774], [8.41, 6.378, 14.246], [2.493, 8.267, 11.7], [0.859, 8.402, 15.307], [1.89, 2.008, 16.18]]}, "run_times": ["melt and quench of 2 cells with the learned potential PET-MAD, 64 runs (166 atoms): 2,057 to 5,194 s each on 4 vCPUs (AMD EPYC, Intel Xeon).", "r²SCAN relaxation, 127 runs (166 atoms): 99 to 726 s each on 16 vCPUs (AMD EPYC, Intel Xeon).", "HSE06 single point, 4 runs (166 atoms): 439 to 823 s each on 16 vCPUs (AMD EPYC, Intel Xeon)."]}